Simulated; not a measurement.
{"formula": "SrGa", "space_group": "P-1", "property": "relaxed structure and formation energy", "method": {"name": "r²SCAN", "program": "dft", "known_error": "On alloys and other crystals with few anions or none in our tests, it missed measured formation enthalpies by 0.05 eV per atom and volumes by 1.5% on average. Its competing phases and elements may have used any of our builds. Put on one zero, their energies agreed within 0.13 meV per atom in nine of ten, but about one magnetic run in fifty ended in another state."}, "notes": ["A learned potential took the relaxation's first steps, and DFT finished it. No distortion of lower symmetry was looked for, except any that an order of spins or orbitals brings, so the crystal may be unstable against one.", "The hull is built from a list of measured and predicted phases of these elements, in the same method. Most of those were relaxed by a learned potential and then loosely by DFT, which in a few left the potential's cell as it was.", "The states at the Fermi level are averaged over about 0.1 eV.", "A label such as Sr1 counts that element's sites, in the structure's order.", "The formation energy is relative to fcc Sr (ferromagnetic in r²SCAN, unlike the real metal; the moments lower that metal by about 8 meV per Sr atom) and α-Ga."], "structure": {"cell": {"a": 6.101, "b": 6.366, "c": 6.683, "alpha": 68.35, "beta": 77.34, "gamma": 83.95}, "sites": [["Sr", "2i", 0.1686, 0.2948, 0.3566], ["Sr", "2i", 0.2757, 0.8481, 0.9307], ["Ga", "2i", 0.2853, 0.3883, 0.807], ["Ga", "2i", 0.3776, 0.7345, 0.4439]], "relaxed_in": "r²SCAN", "before_relaxation": {"source": "a guess, made by putting other elements into another crystal's structure, and relaxing or resizing it with learned potentials", "space_group": "P-1", "cell": {"a": 6.101, "b": 6.358, "c": 6.668, "alpha": 69.08, "beta": 78.08, "gamma": 84.77}, "sites": [["Sr", "2i", 0.169, 0.2952, 0.3553], ["Sr", "2i", 0.2744, 0.8507, 0.9314], ["Ga", "2i", 0.2948, 0.3904, 0.8061], ["Ga", "2i", 0.3729, 0.7333, 0.444]]}}, "values": {"formation_energy_eV_per_atom": -0.467, "energy_above_hull_meV_per_atom": 35, "cohesive_energy_eV_per_atom": 2.78, "band_gap_eV": 0.0, "states_at_fermi_level_per_eV_per_atom": 0.55, "unenhanced_sommerfeld_coefficient_mJ_per_K2_per_mol_of_atoms": 1.3, "density_g_per_cm3": 4.44, "volume_Å3_per_atom": 29.41, "magnetic_order": "none", "dimensions_of_bonding": 3, "is_polar": false, "nearest_neighbours_Å": {"Ga–Ga": 2.6, "Sr–Ga": 3.23}, "neighbours": {"Sr1": "8 Ga at 3.29 to 3.82 Å and 6 Sr at 3.63 to 4.07 Å", "Sr2": "7 Ga at 3.23 to 3.68 Å and 6 Sr at 3.63 to 3.99 Å", "Ga1": "2 Ga at 2.60 Å (73° apart) and 8 Sr at 3.23 to 3.82 Å", "Ga2": "3 Ga (2 at 2.60 and 1 at 3.10 Å, the nearest two 107° apart) and 7 Sr at 3.29 to 3.54 Å"}, "lowest_mixture_of_other_formulas": [{"formula": "Sr8Ga7", "space_group": "P2_13", "share_of_atoms": 0.833, "formation_energy_eV_per_atom": -0.481, "structure_is_from": "the Materials Project"}, {"formula": "SrGa2", "space_group": "P6/mmm", "share_of_atoms": 0.167, "formation_energy_eV_per_atom": -0.602, "structure_is_from": "the Materials Project"}], "energy_above_that_mixture_meV_per_atom": 35}, "notes_on_the_results": {"notes": ["Another structure of this formula, one built by analogy with a form of SrIn, in space group Cmcm, lies 9 meV per atom below the crystal. That structure has a formation energy of −0.476 eV per atom and 31.1 Å³ per atom, and is listed with 16 atoms in its primitive cell. On its own mesh of k-points, that structure's gap is zero in r²SCAN.", "The relaxed crystal is itself among the listed phases, one built by analogy with a form of EuGa.", "No lower state came from starting with parallel or opposed spins."]}, "run_times": {"relaxation_and_ground_state": ["The learned potential PET-MAD, first guess at the structure, which DFT may not use (8 atoms): 12 s on 4 vCPUs (Intel Xeon).", "r²SCAN single point, 2 runs (8 atoms): 15 s (150 k-points, light settings) and 27 s (48 k-points, spin-polarised) on 4 vCPUs (AMD EPYC).", "r²SCAN single point, 9 runs: from 6 s (8 atoms, 180 k-points, light settings) to 20 s (16 atoms, 90 k-points, spin-polarised, light settings) on 16 vCPUs (AMD EPYC), summing to 2.1 min.", "r²SCAN relaxation (8 atoms, 168 k-points, 5 steps): 13 s on 16 vCPUs (AMD EPYC).", "r²SCAN single point with band energies (8 atoms, 210 k-points, bands at 535 k-points): 19 s on 16 vCPUs (AMD EPYC).", "Together these used 45 vCPU-minutes."]}}